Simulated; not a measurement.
{"formula": "Ca2MnHfO6", "space_group": "P2_1/c", "property": "band gap and magnetic moments under pressure", "method": {"name": "r²SCAN+U (U = 1.7 eV on Mn), from cells of slightly less and more volume with the shape and atoms relaxed, at 0 K", "program": "dft", "known_error": "In our tests of r²SCAN on nine mostly stiff crystals without moments, the gap's dE/d ln V was on average 1.0 eV from the measured one and its dE/dP 7 meV per GPa, though a soft crystal's error per GPa can be many times that, and those tests say nothing of a magnet's slopes."}, "notes": ["The slopes leave out spin–orbit coupling, which can change them.", "The remaining notes are on the crystal's structure and ground state.", "In our tests on oxides, the gap in r²SCAN with a U missed measured ones by 0.5 eV on average, and was about as often too wide as too narrow.", "r²SCAN+U can choose the wrong magnetic order, or give one to a crystal that really has none."], "caution": "The crystal's structure or ground state is in some doubt; see the notes after the results.", "values": {"gap_slope_with_pressure_meV_per_GPa": 32.2, "gap_slope_with_log_volume_eV": -5.93, "least_direct_gap_slope_with_log_volume_eV": -5.75, "log_moment_slope_with_log_volume": 0.46, "hydrostatic_bulk_modulus_GPa": 184}, "structure": {"cell": {"a": 5.414, "b": 5.51, "c": 9.392, "beta": 124.86}, "sites": [["Ca", "4e", 0.2388, 0.0438, 0.7489], ["Mn", "2a", 0, 0, 0], ["Hf", "2d", 0.5, 0, 0.5], ["O", "4e", 0.1525, 0.2178, 0.4564], ["O", "4e", 0.2385, 0.6993, 0.4566], ["O", "4e", 0.3222, 0.0228, 0.2394]], "relaxed_in": "r²SCAN+U (U = 1.7 eV on Mn)", "starting_structure": "a calculated one from the Alexandria database"}, "ground_state": {"method": "r²SCAN+U", "program": "dft", "energy_above_hull_meV_per_atom": 5, "band_gap_eV": 2.64, "band_gap_with_spin_orbit_eV": 2.6, "magnetic_order": "antiferromagnetic"}, "notes_on_the_results": {"notes": ["With 2% less and more volume (steps of 0.02 in ln V), and the shape and atoms relaxed, in the same magnetic order, the pressure changes by +3.84 and −3.53 GPa, which is a bulk modulus of 184 GPa. Each 1% of volume changes a by 0.34%, b by 0.32% and c by 0.34%, and the angles too.", "The r²SCAN+U gap changes by +115 meV when squeezed and by −122 meV when stretched, so dE/d ln V is −5.93 eV and dE/dP is 32.2 meV per GPa.", "The least direct gap changes by +114 meV when squeezed and by −116 meV when stretched, so its dE/d ln V is −5.75 eV and its dE/dP is 31.2 meV per GPa.", "The integral of the spin density's size, which is 0.34 μB per atom, changes by −0.87% when squeezed and by +0.96% when stretched, so d ln m/d ln V is 0.46.", "The remaining notes are on the crystal's structure and ground state.", "In rougher runs, whose k-points may differ, another magnetic order lies only 0.9 meV per Mn above the one that is given, and has a gap in r²SCAN+U that is about 0.3 eV wider."]}, "run_times": {"this_property": ["r²SCAN+U relaxation in a fixed cell, 7 runs (20 atoms, 200 k-points, spin-polarised): from 38 s (1 step) to 87 s (4 steps) on 16 vCPUs (AMD EPYC), summing to 7.5 min.", "r²SCAN+U single point with band energies, 3 runs (20 atoms, 200 k-points, spin-polarised): from 38 s (bands at 94 k-points) to 47 s (bands at 102 k-points) on 16 vCPUs (AMD EPYC), summing to 2.1 min.", "Together these used 2.6 vCPU-hours."]}}